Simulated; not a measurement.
{"formula": "Ba2Au", "space_group": "P-3m1", "property": "Bader charges", "method": {"name": "r²SCAN+rVV10, with Bader's analysis of the density", "program": "our DFT code", "known_error": "In our tests on over 100 crystals, our DFT code's and VASP's mean charges of an element differed by 0.01 e in the median, and by about 0.3 e at most, in perchlorates, where our DFT code's match a calculation with all the electrons."}, "notes": ["A Bader charge is not an oxidation state: in a salt it's usually smaller, and in an alloy it also counts how the atoms share the space.", "Our own script averages the atoms' charges, and gives any maximum of the density on a bond between two like atoms of a non-metal or metalloid to those atoms.", "Electrons between the atoms, as in an electride, count as an atom's unless the density has a maximum there.", "The values leave out spin–orbit coupling."], "caution": "The crystal's structure or ground state is in some doubt; see the notes after the results.", "structure": {"cell": {"a": 4.717, "c": 7.608}, "sites": [["Ba", "2d", "1/3", "2/3", 0.2321], ["Au", "1a", 0, 0, 0]], "relaxed_in": "r²SCAN+rVV10", "starting_structure": "a calculated one from the Alexandria database"}, "values": {"mean_charges_e": {"Ba": 0.82, "Au": -1.64}, "mean_basin_volumes_Å3": {"Ba": 49.1, "Au": 48.4}}, "ground_state": {"method": "r²SCAN+rVV10", "program": "our DFT code", "energy_above_hull_meV_per_atom": 19, "magnetic_order": "none"}, "notes_on_the_results": {"notes": ["The remaining notes are on the crystal's structure and ground state.", "Another structure of this formula, one built by analogy with a form of AuSn₂, in space group Pbca, lies 10 meV per atom below the crystal."]}, "run_times": {"this_property": ["Our DFT code, r²SCAN+rVV10 single point with Bader charges (3 atoms, 1,728 k-points): 21 s on 4 vCPUs (AMD EPYC)."]}}